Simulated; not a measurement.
{"formula": "Pt2Al3", "space_group": "P-3m1", "property": "the formation energy and the cohesive energy", "method": {"name": "the RPA on formation and cohesion, starting from the crystal as relaxed in r²SCAN", "program": "VASP 6.6.1", "as_run": ["VASP calculated the energy by the RPA, with exact exchange, on r²SCAN's orbitals, for the structure that r²SCAN relaxed, and moved no atom."], "by_quantity": ["formation energy, cohesive energy: RPA"], "in_general": "Exact exchange plus correlation in the random-phase approximation (RPA), on r²SCAN's orbitals, for the relaxed crystal, its elements and most free atoms, without vibrations. It takes metals and magnets. In our tests it missed 41 measured formation enthalpies by 0.05 eV per atom on average, and r²SCAN by 0.07. Twelve light insulators' cohesive energies were 0.1 to 0.4 eV per atom below the measurements in Goldzak et al. (2022). VASP gives the exchange and correlation energies. In a second check, our DFT code repeats them for the crystal and most elements, but no free atom. Our own scripts combine and extrapolate runs with several cutoffs, k-meshes, boxes and frozen cores.", "caveats": ["The error is judged from the changes with the k-mesh and from tests against a second program. The cohesive energy's error also has an allowance for the free atoms, which is largest, and partly a guess, for an open d shell. Both errors leave out the RPA's own error.", "The RPA's orbitals, r²SCAN's and not PBEsol's, were chosen here partly because they matched measured energies and volumes slightly better, in tests that may have included this crystal."]}, "notes": ["VASP calculated the energy by the RPA, with exact exchange, on r²SCAN's orbitals, for the structure that r²SCAN relaxed, and moved no atom.", "The exact exchange has a correction for the frozen outer core of Al, from separate runs with and without those shells in the valence.", "The error is judged from the changes with the k-mesh and from tests against a second program. The cohesive energy's error also has an allowance for the free atoms, which is largest, and partly a guess, for an open d shell. Both errors leave out the RPA's own error. Between two forms of one formula the elements cancel, which usually leaves an error of 0.01 to 0.025 eV per atom. The calculations went as far as 80 k-points for Pt₂Al₃, with reduced cutoffs on the finest mesh."], "values": {"formation_energy_by_the_RPA_in_eV_per_atom": -1.04, "cohesive_energy_by_the_RPA_in_eV_per_atom": 5.21}, "structure": {"cell": {"a": 4.211, "c": 5.189}, "sites": [["Pt", "2d", "1/3", "2/3", 0.1662], ["Al", "1a", 0, 0, 0], ["Al", "2d", "1/3", "2/3", 0.647]], "relaxed_in": "r²SCAN", "starting_structure": "a calculated one from the Materials Project"}, "notes_on_the_results": {"notes": ["Formation energy by the RPA: −1.04 ± 0.03 eV per atom, from fcc Pt (space group Fm-3m) and fcc Al (space group Fm-3m), whose energies were found beforehand. Solid Pt and Al are as r²SCAN+rVV10 relaxed them.", "r²SCAN itself gives a formation energy of −1.082 eV per atom.", "Cohesive energy by the RPA: 5.21 ± 0.11 eV per atom, from free atoms, without zero-point motion. For comparison, it gives 5.6 ± 0.3 for fcc Pt and 3.22 for fcc Al, in eV per atom.", "r²SCAN itself gives a cohesive energy of 5.51 eV per atom. On the same structure as the RPA, exact exchange alone gives 2.8 eV per atom. All of these leave out spin–orbit coupling, which lowers a free atom of Pt, whose shell is open. That alone would make a measured cohesive energy lower, by up to about 0.21 eV per atom."], "on_the_method": {"uncertainty_of_the_calculation": {"formation energy": "0.03 eV per atom", "cohesive energy": "0.11 eV per atom"}}}, "run_times": {"this_calculation": ["Choice of k-meshes: 1 s on 4 vCPUs (AMD EPYC).", "VASP, r²SCAN ground state (5 atoms, 3,888 k-points): 3.1 min on 16 vCPUs (AMD EPYC).", "VASP, RPA@r²SCAN total energy with its ground state (5 atoms, 12 k-points, 400 eV cutoff, all bands, 267 eV response cutoff): 4.5 min on 16 vCPUs (Intel Xeon).", "VASP, EXX@r²SCAN energy with its ground state, 2 runs (5 atoms, 18 k-points): 23 to 35 s each on 16 vCPUs (Intel Xeon).", "VASP, RPA@r²SCAN total energy at reduced cutoffs with its ground state, 2 runs (5 atoms, 320 eV cutoff, bands to 220 eV, 150 eV response cutoff): 43 s (12 k-points) and 2.6 min (36 k-points) on 16 vCPUs (Intel Xeon).", "VASP, RPA@r²SCAN total energy at reduced cutoffs with its ground state (5 atoms, 80 k-points, 320 eV cutoff, bands to 220 eV, 150 eV response cutoff): 6.5 min on 32 vCPUs (AMD EPYC).", "Together these used 6.7 vCPU-hours."]}}